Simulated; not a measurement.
{"formula": "ZnMo2O4", "space_group": "P1", "property": "refractive index and optical absorption", "method": {"name": "r²SCAN+U by independent particles, moved to HSE06's gap, without excitons, local fields, phonons or spin–orbit coupling", "program": "dft", "known_error": "We have no test on magnets, and in our tests on 54 other crystals with direct gaps over 1.2 eV, it missed the refractive index measured below the gap by 3% on average."}, "notes": ["In a magnet one shift for all transitions is crude, and those within an ion's own shell, which colour many such crystals, are missing.", "The onsets share the error of HSE06's gap. In our one test on a magnet of a 4d or 5d metal HSE06's gap was about 2 eV wider than the measured one, and in 44 magnetic insulators of 3d metals it missed by 0.7 eV on average.", "The remaining notes are on the crystal's structure and ground state.", "The gap in r²SCAN+U may be too narrow, but a U on Mo or W can also open a gap in a crystal that is really a metal.", "r²SCAN+U can choose the wrong magnetic order, or give one to a crystal that really has none."], "caution": "Some of these results are doubtful; see the notes after them.", "values": {"refractive_index_at_long_wavelengths": 2.29, "electronic_permittivity": 5.25, "refractive_index_at_589_nm": 2.39, "refractive_index_at_589_nm_by_polarisation": {"at 13° from c": 2.37, "at 36° from b": 2.4, "at 3° from a": 2.41}, "birefringence_at_long_wavelengths": 0.032, "birefringence_at_589_nm": 0.043, "abbe_number": null, "onset_of_direct_absorption_at_1_per_μm_eV": 3.07, "onset_above_band_gap_eV": 0.63, "onset_of_direct_absorption_at_10_per_μm_eV": 3.69, "direct_absorption_at_589_nm_per_μm": 0, "efficiency_of_an_ideal_solar_cell_0.5_μm_thick_by_direct_absorption_percent": 3.7}, "structure": {"cell": {"a": 6.045, "b": 6.166, "c": 15.394, "alpha": 94.74, "beta": 89.87, "gamma": 119.25}, "sites": [["Zn", "1a", 0, 0, 0], ["Zn", "1a", 0.1739, -0.0045, 0.3881], ["Zn", "1a", 0.3717, 0.6583, 0.7153], ["Zn", "1a", 0.75, 0.2853, 0.0494], ["Zn", "1a", 0.8198, 0.3004, 0.3034], ["Zn", "1a", 0.8286, 0.3662, 0.6682], ["Mo", "1a", 0.1633, 0.5059, 0.5127], ["Mo", "1a", 0.2303, 0.0695, 0.6641], ["Mo", "1a", 0.305, 0.2778, 0.1765], ["Mo", "1a", 0.2977, 0.7886, 0.1811], ["Mo", "1a", 0.4886, 0.6436, 0.3449], ["Mo", "1a", 0.3278, 0.1662, 0.848], ["Mo", "1a", 0.3082, 0.7005, 0.9967], ["Mo", "1a", 0.6886, 0.5276, 0.5135], ["Mo", "1a", 0.6856, 0.007, 0.5108], ["Mo", "1a", 0.8039, 0.7774, 0.1755], ["Mo", "1a", 0.8181, 0.1454, 0.8446], ["Mo", "1a", 0.8024, 0.6419, 0.8426], ["O", "1a", 0.1649, 0.4767, 0.2573], ["O", "1a", 0.1443, 0.3222, 0.933], ["O", "1a", 0.3371, 0.8155, 0.4336], ["O", "1a", 0.141, 0.8507, 0.9194], ["O", "1a", 0.351, 0.3531, 0.4302], ["O", "1a", 0.4245, 0.0545, 0.0858], ["O", "1a", 0.4501, 0.5917, 0.1027], ["O", "1a", 0.5051, 0.6979, 0.5893], ["O", "1a", 0.5439, 0.2123, 0.5848], ["O", "1a", 0.6361, 0.9387, 0.2614], ["O", "1a", 0.6494, 0.4726, 0.2562], ["O", "1a", 0.4665, 0.4263, 0.7515], ["O", "1a", 0.4747, -0.0034, 0.755], ["O", "1a", 0.8254, 0.8136, 0.4274], ["O", "1a", 0.8223, 0.3175, 0.4322], ["O", "1a", 0.6735, 0.3379, 0.9238], ["O", "1a", 0.6535, 0.8375, 0.9272], ["O", "1a", 0.9452, 0.1048, 0.1104], ["O", "1a", 1.0226, 0.6933, 0.601], ["O", "1a", 0.9896, 0.6222, 0.0862], ["O", "1a", 1.019, 0.2065, 0.5971], ["O", "1a", 0.9932, 0.4712, 0.7776], ["O", "1a", 0.9798, 0.9579, 0.7693], ["O", "1a", 1.1424, 0.9769, 0.2577]], "relaxed_in": "r²SCAN+U (U = 2.7 eV on Mo)", "starting_structure": "a calculated one from the Materials Project"}, "ground_state": {"method": "r²SCAN+U", "program": "dft", "energy_above_hull_meV_per_atom": 75, "magnetic_order": "antiferromagnetic"}, "notes_on_the_results": {"notes": ["Every transition is moved down by 0.04 eV, which makes the least direct gap 2.47 eV, as in HSE06. The band gap in HSE06 is 2.44 eV, and without phonons nothing is absorbed between the two.", "The transition across r²SCAN+U's least direct gap is forbidden or nearly so: its Kane energy 2|p|²/m is under 0.01 eV. The first transition at that point whose mean Kane energy is 1 eV or more lies 2.15 eV higher.", "Direct absorption that is under 1 per μm, but can still matter in a thick piece, begins at the least direct gap of 2.47 eV.", "Some polarisation reaches 1 per μm at 3.00 eV, and at 3.14 eV all of them do, a spread of 0.14 eV. The first polarisation lies at 23° from c and the last at 38° from b, 80° apart.", "Up to 9 eV, the mean ε₂, smoothed by 0.1 eV, has a peak of 6.2 at 7.9 eV.", "The mean index rises by 0.0908 from 656 to 486 nm, for an Abbe number of 15.4, which doesn't count, since the crystal absorbs at or near those wavelengths.", "Sunlight (AM1.5G) offers 7.0 mA/cm² above the band gap of 2.44 eV, of which a film 500 nm thick on a mirror, with no reflection at its front, absorbs 1.9. With only the radiative loss of a perfect absorber with that gap, a film's efficiency would be 3.7%.", "HSE06 can hold up moments and open a false gap in a compound of a 4d or 5d metal that is really a metal, as many ruthenates and molybdates are.", "The remaining notes are on the crystal's structure and ground state.", "The crystal's relaxation moved far from the starting structure.", "The crystal lies 75 meV per atom above another structure of this formula, one from the Materials Project in space group Fd-3m.", "A U works against bonds between atoms of Mo or W, and favours moments in their place. In this crystal, atoms of Mo or W have moments, and their polyhedra share edges or faces. Not all such neighbours really bond. But if these do, their moments, their couplings and the gap may be false, and a form with shorter bonds may be more stable. An oxide may also seem much more stable than it is: of 36 with such moments, the U lowered the energy above the hull in 28, and by over 100 meV per atom in 11."]}, "run_times": {"this_property": ["HSE06 single point with band energies (84 atoms, 4 k-points, bands at 3 k-points, spin-polarised): 5.4 min on 32 vCPUs (Intel Xeon).", "PBEsol+U single point (84 atoms, 4 k-points, spin-polarised): 60 s on 16 vCPUs (Intel Xeon).", "HSE06 single point (84 atoms, 4 k-points, spin-polarised): 2.5 min on 32 vCPUs (Intel Xeon).", "r²SCAN+U single point with independent-particle optics (84 atoms, 48 k-points, 729 bands, k·p interpolation between the k-points, spin-polarised): 22 min on 32 vCPUs (Intel Xeon).", "r²SCAN+U single point with independent-particle optics (84 atoms, 48 k-points, 1 k-point for the optics, 243 empty bands, spin-polarised): 21 min on 32 vCPUs (Intel Xeon).", "Together these used 28 vCPU-hours."]}}